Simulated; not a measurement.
{"formula": "NiPdAs4", "space_group": "P2_1/c", "property": "optical response and colour of a metal", "method": {"name": "r²SCAN", "program": "dft", "known_error": "In our tests on 21 metals, its reflectance near 633 nm missed the measured one by 4 percentage points in the median, but by 19 to 28 in copper, TiN and AuAl₂, and in an earlier test by 38 in VN."}, "notes": ["The spectrum is that of independent particles, without local fields or spin–orbit coupling. The free electrons' damping isn't calculated, but taken as 0.1 eV. The transitions between bands are smeared by 0.1 eV, and their lifetimes, which would smooth peaks and dips, are left out.", "A reflectance is a flat surface's at normal incidence, and the colour is that of its mirror reflection in daylight. They and ε are means over polarisations. The film is free-standing and has that mean ε, and the sunlight is AM1.5G. The sphere is far smaller than the wavelength, and a value for a range is a mean over photon energy.", "The lowest plasmon is taken as the first energy at which ε₁ rises through zero with an ε₂ under 2, or under 5 if that zero is sharp. The strongest peak of energy loss can lie far higher. Over 8 eV ε₁ often grazes zero, so the plasmon can be many eV wide, and another zero could have counted. Its energy hasn't been tested against measurement."], "values": {"unscreened_plasma_energy_of_free_electrons_eV": 2.29, "least_unscreened_plasma_energy_over_polarisations_eV": 2.17, "polarisation_of_plasmon_and_onset": "none, as they are those of the mean ε", "lowest_plasmon_eV": 20.09, "interband_onset_eV": null, "reflectance_percent": {"450 nm": 62, "550 nm": 59, "633 nm": 58, "650 nm": 58}, "permittivity_at_633_nm": {"ε1": 12, "ε2": 34}, "interband_ε2": {"0.5 eV": 20, "0.75 eV": 30, "1 eV": 28, "1.25 eV": 33, "1.5 eV": 34, "2 eV": 34, "3 eV": 26, "5 eV": 8.4}, "colour_CIELAB": {"L*": 81, "a*": 1, "b*": -2, "C*": 2}, "sunlight_absorbed_by_an_opaque_piece_percent": 42, "daylight_through_a_10_nm_film_percent": 12, "width_of_hyperbolic_range_eV": 0.0, "absorption_of_a_small_sphere_in_water_um2_per_um3": {"400 to 700 nm": 8.0, "700 to 1350 nm": 2.6}, "mean_interband_ε2_from_800_to_2500_nm": 30}, "structure": {"cell": {"a": 5.894, "b": 5.893, "c": 5.893, "beta": 90.22}, "sites": [["Ni", "2a", 0, 0, 0], ["Pd", "2d", 0.5, 0, 0.5], ["As", "4e", 0.1103, 0.1246, 0.6243], ["As", "4e", 0.3714, 0.6125, 0.6122]], "relaxed_in": "r²SCAN", "starting_structure": "a calculated one from the Alexandria database"}, "ground_state": {"method": "r²SCAN", "program": "dft", "energy_above_hull_meV_per_atom": 20, "magnetic_order": "none"}, "notes_on_the_results": {"notes": ["The free electrons' plasma energy is 2.29 eV (2.4 at 13° from c, 2.3 along b and 2.2 at 13° from a). The mean ε₁ first rises through zero at 0.31 eV, but with an ε₂ of 31 that is too damped to count as a plasmon. The lowest zero that is sharp, or has little loss, is the plasmon at 20.09 eV.", "Up to 8 eV, the mean ε₂ of the transitions between bands has a local peak of 35 at 1.6 eV. It is already over 1 at 0.3 eV, the lowest energy that is looked at, so no onset is given. A clear window, in which it stays under 1 just above the plasmon, is looked for only where the plasmon lies under 5 eV.", "The absorption of a small sphere of it in water has no strong, clear peak between 0.5 and 5 eV, but rises to 63 μm² per μm³ by 5 eV. The sphere's plasmon needs ε₁ near −3.5 and a small ε₂.", "From 2.63 eV to 2.74 eV, ε₁ is negative for one polarisation and positive for another. But to count as hyperbolic it has to be larger in size than ε₂ in both, and no such range is 0.05 eV wide. Within that stretch it comes nearest at 2.67 eV, where ε is −1.4 + 31i at 38° from c and 1.8 + 33i at 37° from a."]}, "run_times": {"this_property": ["r²SCAN single point with independent-particle optics (12 atoms, 288 k-points, 144-point k-mesh for the optics, 181 bands, k·p interpolation between the k-points): 60 s on 16 vCPUs (AMD EPYC)."]}}